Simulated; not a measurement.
{"subject": "Diffusion of one Co adatom on bare ZrN(100)", "series": ["Adatoms on bare ZrN(100), in which the adatom changes", "Co adatoms on bare faces of compounds and semiconductors, in which the substrate changes"], "substrate": "The cell has Zr₃₆N₃₆ and one adatom, in 9.71 × 9.71 Å at 90°, and is 22.4 Å high. The slab was cut from the bulk crystal, with 4 atomic layers. The lowest 2 are held at the bulk's places. Its lattice constants are r²SCAN+rVV10's. The clean slab was relaxed in each semilocal method, also from one random shake, which found nothing lower by over 0.02 eV.", "method": {"r²SCAN+rVV10": "Plane-wave PAW in the DFT code, with a cutoff of 510 eV (the middle of a smooth one), 3 × 3 k-points centred on Γ, Gaussian smearing of 0.15 eV extrapolated to zero, and a dipole correction. Spin is collinear, with a free moment. Each site and saddle is converged to 0.03 eV/Å on DFT's own forces, and each saddle's DFT curvature along its path is negative or nearly zero, unless a doubt says otherwise. Forces had an SCF tolerance of 1e-6 eV an atom, which is looser than the default. Each energy had the default, and the program's search for lower electronic states.", "rev-vdW-DF2": "Converged in the same way in the same cell, with a cutoff of 510 eV. Its points began at r²SCAN+rVV10's, and it had no search of its own for other sites or paths.", "RPBE": "Converged in the same way in the same cell, with a cutoff of 510 eV. Its points began at r²SCAN+rVV10's, and it had no search of its own for other sites or paths.", "search": "The learned potential PET-OMat-S v1.0.0, corrected to this case's 42 r²SCAN+rVV10 points, proposed the structures. From 6 unlike places it found 1 site and traced 1 path between sites. Exchange with the surface's atoms isn't covered. Every energy here is DFT's, but which sites a saddle joins, and the stability of each point in other directions, rest on that corrected potential.", "left_out": "The energies have no zero-point or thermal part, and no spin–orbit coupling. The cell is neutral, and the surface has no defects but those named."}, "known_errors": ["Against 87 measured barriers on flat faces, mostly of metals, r²SCAN+rVV10's median error is 26% (0.08 eV), more often too high than too low, which misses our mark of 20%. Between cases that share an adatom or a substrate and differ by over 0.1 eV, it has the right order in 169 of 186 pairs, with a mean error of 47% of the mean difference. The measurements have errors too, and those of different laboratories sometimes differ severalfold. Only 9 of them aren't on metals (Ge(001), Si(001), TiO2(110), graphene), and there the median error is 31% (0.09 eV), or 26% in PBEsol.", "Against 26 measured adsorption energies of metal atoms, nearly all on metals, r²SCAN+rVV10's median error is 26% (0.53 eV; always guessing the measured median gives 15%), and it binds too strongly in 21. That misses our mark of 10%.", "A harder search from other starts, begun on another potential, was made for 19 random cases of this sort (4 slower ones, on the less symmetric faces above all, had not ended, and may do worse). It changed 1 of 18 barriers by over 0.03 eV (+0.12 eV), and 3 more had a value in only one of the searches. Rearranged structures are only met by chance, and it met one over 0.1 eV below the usual search's lowest in 4 of those cases. In one its lowest site was 0.1 eV (3%) lower.", "Thicker or wider slabs of this sort weren't tried with an adatom."], "meanings": "An adsorption energy is from the clean slab and the free atom, and is negative where the atom binds. A barrier for hopping is the highest saddle on the lowest route that was found from the adatom's lowest site to a copy of it, less that site's energy. A structure counts as rearranged, and not as a site, if an atom of the slab has left its place, or if the adatom lies over 2 Å below where it would touch the slab from above (by covalent radii).", "doubts": ["Some of these results are doubtful; see the notes after them."], "energies_eV": {"barrier for hopping, in the easiest direction": {"r²SCAN+rVV10": 0.538, "rev-vdW-DF2": 0.848, "RPBE": 0.655}, "adsorption energy": {"r²SCAN+rVV10": -2.93, "rev-vdW-DF2": -3.252, "RPBE": -2.467}}, "agreement_between_methods": ["The barrier for hopping spans 0.310 eV among these 3 methods, or 46% of their mean size.", "The adsorption energy spans 0.785 eV among these 3 methods, or 27% of their mean size.", "They agree on the sign of each energy that more than one of them gives."], "rates_per_second": {"about": "At 25, 100, 250 and 400 °C, for crossing one copy of that saddle from the site that its barrier counts from, by transition-state theory with no tunnelling or recrossing. Every method takes r²SCAN+rVV10's prefactors, which treat the adatom alone, on a held slab, as a quantum harmonic oscillator. The prefactors haven't been checked against measurements, and an error of 0.1 eV in a barrier changes a rate 49-fold at 25 °C and 5.6-fold at 400 °C.", "hopping, in the easiest direction": {"prefactor": "5.9e12, 5.8e12, 5.7e12, 5.7e12 (from vibrations of 2.6, 2.7 and 7.3 THz at the site, and 2.7 and 3.3 THz across the saddle)", "r²SCAN+rVV10": "4.7e3, 3.1e5, 3.7e7, 5.3e8", "rev-vdW-DF2": "2.7e-2, 2.0e1, 3.9e4, 2.5e6", "RPBE": "5.0e1, 8.2e3, 2.8e6, 7.1e7", "fastest_over_slowest": "1.7e5, 1.5e4, 9.7e2, 2.1e2"}}, "routes_in_r²SCAN+rVV10": {"barrier for hopping, in the easiest direction": "Routes of this height span the whole plane. On the corrected potential one of them has 1 move, of 3.2 Å, and advances by (-3.2, 0.0) Å."}, "sites_and_saddles_in_r²SCAN+rVV10": {"lowest site": {"nearest_neighbours_A": "1 N at 1.85, 1 Zr at 2.86, 1 Zr at 2.88, 1 Zr at 2.93, 1 Zr at 2.95", "height_over_the_clean_slab's_outermost_atom_A": 1.69, "most_displaced_atom_of_the_slab": "N, by 0.16 Å", "adatom's_Bader_charge_e": -0.43, "adatom's_Hirshfeld_moment_muB": 2.39, "cell's_moment_muB": 1.7, "change_in_the_work_function_eV": 0.9, "atoms_around_the_adatom_A": "Co 0.00 0.00 0.00; N -0.01 0.05 -1.85; Zr 1.62 -1.59 -1.74; Zr -1.64 -1.59 -1.75; Zr 1.64 1.68 -1.76; Zr -1.65 1.68 -1.77; N -0.01 -3.23 -1.75; N 3.26 0.04 -1.74; N -3.27 0.04 -1.74; N -0.01 3.29 -1.73; Zr -0.01 0.04 -4.00"}, "saddle of the hop": {"energy_over_the_lowest_site_eV": 0.538, "nearest_neighbours_A": "2 Zr at 2.74", "height_over_the_clean_slab's_outermost_atom_A": 2.17, "most_displaced_atom_of_the_slab": "Zr, by 0.10 Å", "adatom's_Bader_charge_e": -0.44, "adatom's_Hirshfeld_moment_muB": 2.22, "cell's_moment_muB": 2.18, "change_in_the_work_function_eV": 0.73, "adatom's_rough_share_of_the_motion_along_the_path": 0.99, "atoms_around_the_adatom_A": "Co 0.00 0.00 0.00; Zr 1.63 0.00 -2.21; Zr -1.63 0.00 -2.21; N 0.00 1.66 -2.25; N 0.00 -1.66 -2.25; N 3.24 1.62 -2.18; N -3.24 1.62 -2.18; N 3.24 -1.62 -2.18; N -3.24 -1.62 -2.18"}}, "clean_surface": {"work_function_eV": {"r²SCAN+rVV10": 2.27, "rev-vdW-DF2": 2.72, "RPBE": 2.16}, "top_layer's_d_band_centre_from_the_Fermi_level_eV": {"r²SCAN+rVV10": {"Zr": 1.39}}}, "free_atom": {"moment_muB": {"r²SCAN+rVV10": 3.0, "rev-vdW-DF2": 3.0, "RPBE": 3.0}}, "notes_on_the_results": {"doubts": ["For the lowest site, saddle of the hop and clean slab, the program warned in r²SCAN+rVV10 that some electron density remains in the middle of the vacuum.", "For the lowest site, saddle of the hop and clean slab, the program warned in rev-vdW-DF2 that some electron density remains in the middle of the vacuum.", "For the lowest site, saddle of the hop and clean slab, the program warned in RPBE that some electron density remains in the middle of the vacuum."]}, "run_times": ["r²SCAN+rVV10 relaxation of a clean slab (72 atoms): 314 s on 16 vCPUs (AMD EPYC).", "search for sites and paths on the learned potential PET-OMat-S v1.0.0 (73 atoms): 78 s on 8 vCPUs (AMD EPYC).", "r²SCAN+rVV10 single points that steer the search in the DFT code, 4 runs (73 atoms): 245 to 414 s each on 16 vCPUs (AMD EPYC, AMD EPYC 9755, Intel Xeon).", "search for sites and paths on the learned potential PET-OMat-S v1.0.0, corrected to the DFT points so far, 4 runs (73 atoms): 81 to 266 s each on 8 vCPUs (AMD EPYC).", "r²SCAN+rVV10 points that settle a minimum, and its search for lower states, in the DFT code, 3 runs (73 atoms): 1,431 to 4,568 s each on 16 vCPUs (AMD EPYC, Intel Xeon).", "r²SCAN+rVV10 points that settle a saddle, and its search for lower states, in the DFT code (73 atoms): 3,801 s on 16 vCPUs (AMD EPYC).", "r²SCAN+rVV10 single point of a clean slab, with the search for lower states, in the DFT code (72 atoms): 300 s on 16 vCPUs (AMD EPYC).", "r²SCAN+rVV10 states of a free atom in the DFT code (1 atoms): 152 s on 8 vCPUs (AMD EPYC).", "r²SCAN+rVV10 single points for the adatom's vibrations in the DFT code, 2 runs (73 atoms): 1,015 to 1,568 s each on 16 vCPUs (AMD EPYC, Intel Xeon).", "rev-vdW-DF2 relaxation of a clean slab, 2 runs (72 atoms): 18 to 188 s each on 16 vCPUs (AMD EPYC).", "rev-vdW-DF2 single point of a clean slab, with the search for lower states, in the DFT code (72 atoms): 168 s on 16 vCPUs (AMD EPYC).", "rev-vdW-DF2 states of a free atom in the DFT code (1 atoms): 67 s on 8 vCPUs (AMD EPYC).", "rev-vdW-DF2 points that settle a minimum, and its search for lower states, in the DFT code (73 atoms): 392 s on 16 vCPUs (Intel Xeon).", "rev-vdW-DF2 points that settle a saddle, and its search for lower states, in the DFT code (73 atoms): 660 s on 16 vCPUs (AMD EPYC).", "RPBE relaxation of a clean slab, 2 runs (72 atoms): 15 to 161 s each on 16 vCPUs (AMD EPYC).", "RPBE single point of a clean slab, with the search for lower states, in the DFT code (72 atoms): 232 s on 16 vCPUs (AMD EPYC).", "RPBE states of a free atom in the DFT code (1 atoms): 26 s on 8 vCPUs (AMD EPYC).", "RPBE points that settle a minimum, and its search for lower states, in the DFT code (73 atoms): 634 s on 16 vCPUs (AMD EPYC).", "RPBE points that settle a saddle, and its search for lower states, in the DFT code (73 atoms): 1,536 s on 16 vCPUs (AMD EPYC)."]}